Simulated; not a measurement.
{"formula": "Hf3TiO8", "space_group": "I-42m", "property": "effective masses", "method": {"name": "r²SCAN without spin–orbit coupling or phonons, as the bare bands' conductivity masses, averaged over each edge's carriers at 300 K", "program": "The DFT code and BoltzTraP2 26.3.1"}, "notes": ["A carrier's mass is the harmonic mean over directions.", "The distance to the next band is the least at one k-point, among the states within 0.1 eV of the edge.", "Values are capped at 50 mₑ. A heavier mass is only rough, and the interpolation's noise can make it far too light.", "Coordinates of k are in the reciprocal axes of the conventional cell.", "The remaining notes are on the crystal's structure and ground state.", "In a wide-gap oxide of Ti, V, Nb, Ta, Mo or W, the gap in r²SCAN is typically 0 to 15% below the measured edge of absorption, by our tests."], "caution": "Some of these results are doubtful; see the notes after them.", "values": {"electron_mass_mₑ": 3.7, "electron_masses_by_direction_mₑ": {"in the ab plane": 2.4, "along c": "over 50"}, "electron_density_of_states_mass_mₑ": 6.8, "effective_density_of_conduction_states_at_300_K_per_cm3": 4.4e+20, "conduction_bottom_at": "zone-boundary point k = (0.5, 0.5, 0)", "distance_to_the_next_conduction_band_eV": 0.35, "hole_mass_mₑ": 2.2, "hole_masses_by_direction_mₑ": {"in the ab plane": 2.0, "along c": 2.5}, "hole_density_of_states_mass_mₑ": 3.2, "effective_density_of_valence_states_at_300_K_per_cm3": 1.4e+20, "valence_top_at": "zone-boundary point k = (0, 0, 1)", "distance_to_the_next_valence_band_eV": 0.0}, "structure": {"cell": {"a": 5.012, "c": 10.408}, "sites": [["Hf", "2a", 0, 0, 0], ["Hf", "4d", 0, 0.5, 0.25], ["Ti", "2b", 0, 0, 0.5], ["O", "8i", 0.208, 0.208, 0.1572], ["O", "8i", 0.2238, 0.2238, 0.4084]], "relaxed_in": "r²SCAN", "starting_structure": "an ordered model of a disordered alloy, made by putting other elements into a structure from the Materials Project or the Crystallography Open Database and relaxing it with the learned potential PET-OMat"}, "ground_state": {"method": "r²SCAN", "program": "dft", "energy_above_hull_meV_per_atom": 35, "magnetic_order": "none"}, "notes_on_the_results": {"notes": ["Electrons, whose edge lies at the zone-boundary point k = (0.5, 0.5, 0): 2.44 mₑ in the ab plane and 2100 along c, with a harmonic mean of 3.67. Their density-of-states mass, with all bands and valleys, is 6.79 mₑ. At the edge's own wavevector, the next band lies 0.56 eV higher. Among the states within 0.1 eV of the edge, that vertical distance falls to about 0.35 eV.", "Two bands meet at the valence top."], "on_the_method": {"known_error": "We have no test on bands as narrow as its electrons', whose masses depend strongly on the functional, and whose real carriers often hop as small polarons, while in our tests the holes' masses of nine semiconductors were 13% off HSE06's."}}, "run_times": {"this_property": ["r²SCAN single point with band energies, 2 runs (12 atoms, 75 k-points): 13 s (bands at 48 k-points) and 17 s (bands at 74 k-points) on 4 vCPUs (AMD EPYC).", "r²SCAN single point with band energies, 3 runs (12 atoms, 75 k-points): from 16 s (bands at 320 k-points) to 17 s (bands at 252 k-points) on 16 vCPUs (AMD EPYC), summing to 49 s.", "BoltzTraP2, band interpolation and Boltzmann transport (12 atoms, 6 bands, 334 irreducible k-points): 6 s on 4 vCPUs (Intel Xeon).", "Together these used 15 vCPU-minutes."]}}